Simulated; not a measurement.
{"formula": "La2GaN3", "space_group": "C2/c", "property": "point defect", "of": {"defect": "interstitial H"}, "method": {"name": "r²SCAN supercell at one k-point, searched from several starting structures in PBEsol, corrected for its size, and set against HSE06's band edges", "program": "VASP 6.6.1, with our DFT code for the band edges and the permittivity, and pydefect 0.10.1 for the correction", "known_error": "Hydrogen's levels were 0.07 eV from measured ones on average in eight semiconductors; formation energies were 0.5 eV off for Schottky and Frenkel pairs, nearly all in halides, and a like calculation of neutral oxygen vacancies was 0.8 eV off."}, "notes": ["Charges from +1 to −1 were calculated, in a supercell of 72 atoms whose images lie 10.2 Å apart. There, at one mean-value k-point, away from Γ, VASP relaxed eleven defect structures with PBEsol, and then, with r²SCAN, the best at each charge that the defect held. A relaxation stops, often at its first step in the second functional, once it is predicted to gain under 4 meV more in the first or 8 meV in the second, and that gain is counted. One that runs out of steps may have up to 50 meV left. The size correction (after Kumagai and Oba) uses a static permittivity of 35 to 42 by axis.", "Only its likeliest places were calculated, so a lower one may have been missed. Only the nearest neighbours are listed, so longer bonds may be left out. HSE06 often makes so wide a gap too narrow, by a few tenths of an eV or, in the widest, by over 2 eV, so levels may lie further from one edge or both than is given, and one just inside the true gap may be missed. The edges' error also passes into the formation energies of charged states, and of those with a shallow or localised carrier.", "The remaining notes are on the crystal's structure and ground state.", "The gap in r²SCAN is typically 20 to 30% too narrow, by our tests."], "caution": "Some of these results are doubtful; see the notes after them.", "values": {"host_band_gap_eV": 2.63, "stable_charges": [1, -1], "further_charges_may_be_stable": true, "transition_levels": [{"charges": "+1/-1", "above_valence_band_eV": 1.8, "below_conduction_band_eV": 0.83}], "formation_energy_with_fermi_level_at_valence_band_top_eV": {"+1": -0.72, "-1": 2.87}, "formation_energy_with_fermi_level_in_mid_gap_eV": 0.59, "growth_for_these_energies": {"favours_the_defect": "most", "chemical_potentials_from_elements_at_0_K_eV": {"H": -0.71}, "in_equilibrium_with": ["H₂ gas at 1000 K and 1 bar"]}}, "structure": {"cell": {"a": 5.714, "b": 10.932, "c": 11.993, "beta": 93.48}, "sites": [["La", "8f", 0.2391, 0.1053, 0.4252], ["La", "8f", 0.2395, 0.2068, 0.8491], ["Ga", "8f", 0.2308, 0.4985, 0.3372], ["N", "4e", 0, 0.5982, 0.25], ["N", "4e", 0, 0.9926, 0.25], ["N", "8f", 0.1741, 0.3229, 0.3703], ["N", "8f", 0.2176, 0.1005, 0.0286]], "relaxed_in": "r²SCAN", "starting_structure": "a calculated one from the Materials Project"}, "ground_state": {"method": "r²SCAN", "program": "our DFT code", "energy_above_hull_meV_per_atom": 0, "magnetic_order": "none"}, "notes_on_the_results": {"notes": ["Aligned by the mean electrostatic potential, HSE06's valence-band top lies 0.45 eV below r²SCAN's, and its conduction-band bottom 0.09 eV above r²SCAN's, whose gap is 2.08 eV with the supercell's settings. Unless it is said below, a deep level stays put while those edges move, so its depth changes by that edge's shift.", "The level (+1/−1) is where those two charges cross, but the charge 0 may be stable between them, since the search for a trapped electron found only one that has at most a quarter of its orbital on any one atom, and whose depth this method can't give. The charge of −1 may not be stable at all, since the state at a charge of 0 may lie lower.", "At a charge of +1, it has 1 N at 1.03 Å. At a charge of −1, it has 4 La at 2.34 to 2.46 Å, 3 N at 2.43 to 2.52 Å and 2 Ga at 2.68 Å.", "Much of the conduction-band bottom lies on La, whose 4f levels r²SCAN misplaces, so the defect's levels are less sure than usual.", "These further numbers aren't settled. A state at a charge of 0 isn't counted, since a carrier might trap itself more deeply. If it is counted, then by r²SCAN's own states, at +1, 0 and −1, (+1/0) lies 0.11 eV inside the conduction band. A carrier in a wide orbital is counted from its band edge there, and moves with it from r²SCAN to HSE06. The energy of an electron in a wide orbital depends on the cell. At its one k-point, the perfect crystal's lowest empty level lies 0.42 eV above the conduction-band bottom. At a charge of 0 the search for a trapped electron found one that is bound by 0.08 eV, but only 23% of it lies on its leading atom. The distortion that traps the electron costs 0.50 eV, so that its light would peak at 2.05 eV.", "H₂ is taken as no richer than at 1000 K and 1 bar, and all else is at 0 K. With the Fermi level less than 0.72 eV above the valence-band top its energy is below zero, so it would form until it had pushed the Fermi level back."]}, "run_times": {"this_property": ["Our DFT code, r²SCAN single point (24 atoms, 30 k-points): 16 s on 4 vCPUs (AMD EPYC).", "Our DFT code, HSE06 single point with band energies (24 atoms, 30 k-points, bands at 3 k-points): 4.5 min on 16 vCPUs (AMD EPYC).", "Our DFT code, r²SCAN single point with band energies (24 atoms, 75 k-points, bands at 4 k-points): 12 s on 16 vCPUs (AMD EPYC).", "Our DFT code, r²SCAN DFPT Γ-point phonons, permittivity and Born charges with their ground state (24 atoms, 48 k-points, further k-points of its own for the field's response): 1.7 min on 16 vCPUs (AMD EPYC).", "pydefect, finite-size charge corrections, 18 runs: 2 to 5 s each on 4 vCPUs (AMD EPYC), summing to 52 s.", "Its runs, timed or not, include those on the perfect crystal, and any on an element, but not those behind its hull of competing phases."]}}